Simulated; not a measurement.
{"film": "amorphous In–Ga–Zn oxide (In:Ga:Zn = 3:1:2)", "defect": "one added H", "method": "Plane-wave PAW DFT in VASP 6.6.1, with the potentials In_d, Ga_d_GW, Zn, O and H, at 450 eV, in a periodic amorphous cell of about 72 metal atoms, made self-consistent at the one k-point (¼, ¼, ¼). Each run begins with a rough one in PBEsol, which in a charged cell gives a BRMIX warning, as it starts from neutral atoms. Every run is a single point at a structure that r²SCAN relaxed in our DFT code, in a cell that a learned potential had quenched. A defect's structure is a minimum from a search about one site. It needn't be the lowest there, nor its charge the stable one. The cell has one defect for about 100 O, and a uniform background cancels any charge. Its O are matched to the perfect film's by the least movement, which also names any vacant site, and a distance from the defect is from the nearest of that site and its H. r²SCAN and LAK are meta-GGAs, and HSE06 is a screened hybrid. A shift is a core electron's binding energy, as XPS sees it, less its element's mean in the perfect cell. An initial-state shift has no hole, and is that of the depth of r²SCAN's 1s level, for the metals too. A shift with the hole comes from the cost in total energy of taking an electron from one atom's O 1s, In 3d, Ga 2p or Zn 2p shell and out of the cell, while the valence electrons relax, without spin, and the atoms and the other core electrons are held. That cost less the 1s level's depth is set against its mean over eight O, or two atoms of that metal, drawn at random from the perfect cell, and the difference is added to the initial-state shift. A defect's cell is aligned with the perfect one on the levels of the half of the atoms that lie furthest from the defect. The atoms described are any hydroxyl's O, the nearest metal to any H on metal and, where electrons are trapped, the nearby metal or pair of metals whose spheres gain most s electrons in r²SCAN. Beside an H, those must also match the metals that hold the electrons in our DFT code. If that leaves no O or no metal, the most changed one is added, which is that within 4 Å whose 1s level the defect moves most, up or down. In, Ga and Zn count as bonded to O within 2.65, 2.35 and 2.5 Å, and to H within 2.45, 2.2 and 2.25, and H to O within 1.3.", "film's_making": "The film is modelled by 7 cubic, periodic and stoichiometric cells of 168 atoms, with no surface and no hydrogen of their own. A learned potential cooled each from a melt, at 10 K/ps from 1,900 to 700 K, at no pressure. 1 more of this film's cells was dropped for beginning to crystallise. r²SCAN relaxed the cells to zero pressure, though a cube keeps a shear stress of about 1 GPa, and aged them: it put a vacancy (neutral, and +2) or a proton at each O, or a hydride beside each metal atom, relaxed, undid that and relaxed again, and kept any form that was over 0.04 eV lower with no O–O or metal–metal bond. A wider search can still find lower ones. A sputtered or ALD film isn't made so, and its structure may differ.", "known_errors": "An initial-state shift can have the wrong sign beside a defect: in our first 450 or so defects, r²SCAN's hole added 0.4 to 1.0 eV at a hydroxyl, and took 0.3 to 1.0 eV from a metal with trapped electrons, 0.2 ± 0.1 from a hydride's metal and 0.1 ± 0.2 from an O beside a vacancy. Beside a charged defect that was alone, with no free carriers, the shifts would be roughly 0.2 eV higher for each positive charge and lower for each negative one, which can be 100% of them, and that isn't added. The few drawn atoms leave the zero of the shifts with a hole unsure by about 0.04 eV, or 8% of a shift of 0.5 eV. In five defects' cells, a cutoff of 600 eV or four k-points moved r²SCAN's shifts by at most 0.01 eV, or 2% of their mean size. Between gases, such shifts were within about 5% of those of PySCF with all electrons, though each metal had only two or three gases. No larger cell was tried, and no second code has repeated a film.", "lab_check": "Against hydroxyls' measured O 1s shifts in eight crystalline hydroxides and oxyhydroxides, r²SCAN's were 14% (0.16 eV) off on average, mostly too small, which passes our bar of 25%. LAK's and HSE06's were 12% off. In amorphous InGaZnO₄, ZnGa₂O₄ and ZnAl₂O₄, seven separations of O 1s from a metal's line, less the same in that metal's own oxide, were 92% (0.23 eV) off in r²SCAN, which misses that bar, though the sources themselves scatter by 0.1 to 0.3 eV. The shifts of metal–metal bonds in GaSe and InSe had the right sign and were 33% too small, but are too few for a test. No shift at a vacancy or a hydride was checked.", "series": "XPS shifts: added H atoms in amorphous In–Ga–Zn oxide (In:Ga:Zn = 3:1:2)", "cell": {"name": "cell 5, site 165", "atoms_with_no_defect": "In36 Ga12 Zn24 O96", "side_Å": 13.01, "film's_density_g/cm³": 6.19}, "charge": "−1", "hydrogen_is": "H on metal", "atoms_within_4_Å_of_the_defect_or_described_below,_by_their_numbers_in_this_cell,_xyz_in_Å": "H 168: 0.00 0.00 0.00; Zn 48: -1.12 1.15 -0.41; In 23: 0.11 -1.25 -1.54; O 102: -0.35 0.60 -2.41; O 81: 0.13 -2.60 0.16; O 89: 0.88 -0.17 2.46; O 117: -1.13 2.04 1.55; Ga 41: 0.51 1.66 2.31; Zn 49: 1.36 -1.91 1.71; O 165: -3.00 0.40 -0.66; Zn 66: 1.39 1.54 -2.48; O 138: 2.06 2.17 1.46; O 118: 2.82 0.38 -2.00; O 100: -1.61 2.86 -1.18; O 113: 1.89 -2.17 -2.00; In 15: 3.34 -1.06 -0.59; Zn 55: -0.54 -0.84 3.47; Zn 51: -1.52 -3.26 0.90; O 164: -1.40 -2.17 -2.68; O 130: 1.33 3.21 -1.56; In 5: -3.08 -1.27 -1.92; O 129: 2.86 -2.58 0.69; O 108: -1.35 -2.58 2.72", "about_this_form": ["This form came from a search for H on metal, which usually isn't the lowest at this charge: in r²SCAN a hydroxyl beside a metal–metal bond is often lower."], "atoms": [{"line": "O 1s of atom 118", "is": "the most changed O within 4 Å", "neighbours_(and_how_many_O_each_metal_has)": "Zn at 1.89 Å (4 O), In at 2.05 Å (4 O), In at 2.08 Å (5 O)", "from_the_defect_Å": 3.48, "in_the_perfect_film": "Zn at 1.90 Å (4 O), In at 2.02 Å (4 O), In at 2.05 Å (5 O)", "moved_from_there_Å": 0.2, "initial-state_shift_in_r²SCAN_eV": -0.11, "of_which_the_change_from_the_perfect_film_eV": 0.32, "shift_with_the_hole_eV": {"r²SCAN": -0.14, "LAK": -0.14, "HSE06": -0.14}}, {"line": "Zn 2p of atom 48", "is": "the nearest metal to an H on metal", "neighbours": "O at 1.94, 2.04, 2.16 and 2.21 Å; H at 1.66 Å; nearest metal Zn at 2.90 Å", "from_the_defect_Å": 1.66, "in_the_perfect_film": "O at 1.87, 1.97, 1.98 and 2.01 Å; nearest metal Zn at 2.85 Å", "moved_from_there_Å": 0.24, "initial-state_shift_in_r²SCAN_eV": 0.51, "of_which_the_change_from_the_perfect_film_eV": 0.58, "shift_with_the_hole_eV": {"r²SCAN": 0.25, "LAK": 0.27, "HSE06": 0.21}}], "other_atoms_within_4_Å": {"columns": "the atom (and its neighbours), its distance from the defect in Å, its initial-state shift in r²SCAN, and the change in that from the perfect film, in eV", "rows": ["In 23 (4 O and 1 H, was 4 O) 1.98 0.27 0.18", "O 102 (In2Zn2, was InZn2) 2.50 -0.29 -0.12", "O 81 (In2Zn2) 2.61 -0.02 -0.09", "O 89 (GaZn2) 2.62 0.13 0.01", "O 117 (GaZn3) 2.80 0.48 -0.23", "Ga 41 (4 O) 2.89 -0.05 -0.01", "Zn 49 (4 O) 2.90 0.12 0.03", "O 165 (InGaZn2) 3.10 0.44 0.02", "Zn 66 (4 O) 3.23 -0.40 0.28", "O 138 (InGaZn) 3.33 0.05 0.13", "O 100 (GaZn3) 3.49 -0.24 -0.02", "O 113 (In3Zn) 3.50 -0.03 0.05", "In 15 (5 O) 3.55 -0.07 0.08", "Zn 55 (4 O) 3.61 0.30 0.04", "Zn 51 (4 O) 3.71 -0.01 0.16", "O 164 (In2Ga) 3.72 0.26 -0.17", "O 130 (InGaZn) 3.81 -0.23 0.12", "In 5 (5 O) 3.84 0.55 0.16", "O 129 (In2Zn) 3.91 -0.40 0.01", "O 108 (In2Zn2) 3.98 0.25 0.04"]}, "initial-state_shifts_in_r²SCAN_of_the_cell's_96_O": {"mean_change_from_the_perfect_film_of_the_13_within_4_Å_eV": 0.0, "greatest_eV": {"here": 0.8, "at_the_same_sites_in_the_perfect_film": 0.76}, "number_over_+0.8_eV": {"here": 1, "at_the_same_sites_in_the_perfect_film": 0}}, "rough_addition_to_the_shifts_beside_the_defect_if_it_were_alone,_with_no_background_or_free_carriers,_as_a_point_charge_in_the_film's_calculated_static_permittivity_eV": -0.18, "mean_seconds_for_one_hole_on_16_vCPUs,_with_the_last_two_starting_from_r²SCAN's_orbitals": {"the start in PBEsol": 296, "r²SCAN": 492, "LAK": 760, "HSE06": 3006}, "run_times": ["r²SCAN ground state, with core levels and field gradients, in VASP, 2 runs (168 to 169 atoms): 627 to 1,076 s each on 16 vCPUs (AMD EPYC, Intel Xeon).", "single points with a core hole in r²SCAN, then LAK, then HSE06, in VASP, 2 runs (169 atoms): 3,831 to 5,279 s each on 16 vCPUs (AMD EPYC).", "LAK ground state, with core levels and field gradients, in VASP (169 atoms): 544 s on 16 vCPUs (Intel Xeon).", "HSE06 ground state, with core levels and field gradients, in VASP (169 atoms): 3,496 s on 16 vCPUs (AMD EPYC)."]}